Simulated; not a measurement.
{"formula": "HfNiPd6", "space_group": "P4/mmm", "property": "magnetocrystalline anisotropy and orbital moments", "method": {"name": "r²SCAN with spin–orbit coupling, in the projected form, by second variation, summed by tetrahedra", "program": "dft", "known_error": "On 20 ferromagnetic metals in our tests, given their measured structures and orders, it had the measured easy direction for 16 and the anisotropy constant within a factor of two for 10, but another order can reverse its sign. r²SCAN has no unique form for spins that can tilt. On 60 random magnets with small cells, in the DFT code but with smearing, older PAW data and coarser k-meshes, the spin–orbit part in its multicollinear form, which we trust less, differed from the projected form's by a median of 21%, and had the other sign for 6. In the projected form, second variation came within 10% of self-consistent runs for 56 of the 58 of those that had both."}, "notes": ["With so heavy an element, second variation can be a third off a self-consistent result.", "The anisotropy is for 0 K, and includes the dipolar energy. We haven't tested the orbital moments against measurements.", "An element's sites are numbered as they come in the structure.", "The remaining notes are on the crystal's structure and ground state.", "A non-collinear magnetic order, of which none was calculated, may be lower.", "r²SCAN can give a metal moments that are too large, or that the real one lacks, and can choose the wrong order."], "structure": {"cell": {"a": 5.55, "c": 3.905}, "sites": [["Hf", "1a", 0, 0, 0], ["Ni", "1c", 0.5, 0.5, 0], ["Pd", "2f", 0, 0.5, 0], ["Pd", "4k", 0.2537, 0.2537, 0.5]], "relaxed_in": "r²SCAN", "starting_structure": "a calculated one from the Alexandria database"}, "values": {"anisotropy_constant_MJ_per_m3": -0.11, "anisotropy_energy_meV_per_magnetic_atom": -0.084, "easy_plane_at_right_angles_to": "c", "direction_is_clear_of_the_k_point_error": true, "orbital_moments_μB": {"spins along c": {"Ni": 0.081, "Pd2": 0.004}, "spins along a": {"Ni": 0.092, "Pd2": 0.002}}}, "ground_state": {"method": "r²SCAN", "program": "dft", "energy_above_hull_meV_per_atom": 49, "magnetic_order": "antiferromagnetic"}, "notes_on_the_results": {"notes": ["In the calculated order, spins are parallel out to 3.91 Å, and opposed in all of the Ni–Ni pairs at 5.55 Å and in all at 6.79 Å. The real crystal's pattern can be another.", "Spin–orbit coupling is added to the collinear state by second variation. In r²SCAN the spin moments within atomic spheres are Ni ±1.32 μB.", "The spins lie in the plane at right angles to c. Along c they cost 0.084 meV per magnetic atom more, so K = −0.112 MJ/m³, to within about 0.008 from the k-points and how they are summed.", "In meV per magnetic atom, the energy along a less that along c is made of −0.079 from spin–orbit coupling in second variation with smearing, −0.012 from removing the smearing and +0.006 from the dipolar fields between the atoms (without a sample's shape). Half the change in each element's spin–orbit energy is Hf +0.013, Ni +0.009, Pd −0.101. That splits what two elements cause together equally between them, and would add up to the first part if second order were exact.", "Orbital moments are means over a site's atoms, projected on orthogonalised (Löwdin) atomic orbitals, in second variation, and positive where parallel to the atom's spin.", "The dipolar part is summed over the spin density of the run without spin–orbit coupling. It leaves out each atom's field on itself, taking an atom to be all the points that lie nearest to it.", "In its projected form, r²SCAN sees the spin density only along the direction that is being tested, so a tilt of the spins away from that direction has no exchange field.", "The finest k-mesh has 2,000 points. The directions' energies are summed on it by tetrahedra, which have no smearing but converge more slowly with the k-mesh. The density, the spin and orbital moments and the elements' shares have a Gaussian smearing of 0.1 eV. The PAW data and the cutoff, of 528 eV, are the defaults of the DFT code."]}, "run_times": {"this_property": ["r²SCAN single point (16 atoms, 250 k-points, spin-polarised): 47 s on 8 vCPUs (Intel Xeon).", "NumPy and SciPy, dipolar sum over the spin density: 8 s on 8 vCPUs (Intel Xeon).", "r²SCAN single point with force-theorem magnetic anisotropy, continued from the converged state (16 atoms, 250 k-points, 2,000-point k-mesh for the non-self-consistent bands, spin-polarised): 5.9 min on 8 vCPUs (Intel Xeon).", "Together these used 55 vCPU-minutes."]}}